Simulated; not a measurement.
{"formula": "MgPa2O6", "space_group": "Pnnm", "property": "spin–orbit splittings at the band edges", "method": {"name": "r²SCAN with spin–orbit coupling", "program": "dft", "known_error": "In our tests on 11 semiconductors with no atom heavier than tellurium, r²SCAN's split-off energies were typically 5% under the measured ones (in Carrier and Wei, arXiv:cond-mat/0403409), while its gaps are usually too narrow, and its spin splittings have had only one test against measurement (Sakano et al., arXiv:1205.3005)."}, "notes": ["The bands, and so the gap, were made self-consistent with spin–orbit coupling, with no atom moved.", "The crystal has an inversion, which with time reversal keeps every level twofold, so no band's spins are split.", "Coordinates of k are in the reciprocal axes of the conventional cell.", "The remaining notes are on the crystal's structure and ground state.", "Few compounds of Pa have been made, so a missing competing phase is likelier than usual.", "Where empty 5f levels set the gap, that in r²SCAN can be far narrower than a hybrid functional's, and we haven't tested it against measurement.", "With spin–orbit coupling a gap in r²SCAN is usually too narrow, so it needn't be nearer the real one than the gap without."], "caution": "The crystal's structure or ground state is in some doubt; see the notes after the results.", "values": {"r²SCAN_gap_without_the_coupling_eV": 3.21, "r²SCAN_gap_with_the_coupling_eV": 2.97, "valence_top_at": "Γ", "conduction_bottom_at": "near k = (0.38, 0, 0)", "valence_spin_splitting_meV": 0, "valence_spin_splitting_coefficient_α_eV_Å": 0, "conduction_spin_splitting_meV": 0, "conduction_spin_splitting_coefficient_α_eV_Å": 0}, "structure": {"cell": {"a": 5.289, "b": 5.574, "c": 9.145}, "sites": [["Mg", "2a", 0, 0, 0], ["Pa", "4f", 0, 0.5, 0.1923], ["O", "4g", 0.1724, 0.3316, 0], ["O", "8h", 0.2181, 0.8368, 0.1687]], "relaxed_in": "r²SCAN", "starting_structure": "a calculated one from the Alexandria database"}, "ground_state": {"method": "r²SCAN", "program": "dft", "energy_above_hull_meV_per_atom": 78, "magnetic_order": "none"}, "notes_on_the_results": {"notes": ["Without the coupling, neither edge is a threefold level that lies clear of the other bands, so no split-off energy is given.", "The remaining notes are on the crystal's structure and ground state.", "The crystal lies 78 meV per atom above another structure of this formula, one from our own calculations in space group C2/c."]}, "run_times": {"this_property": ["r²SCAN+SOC single point with band energies (18 atoms, 36 k-points, with a search for the band edges over many further k-points): 13 s on 16 vCPUs (Intel Xeon)."]}}